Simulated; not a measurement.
{"formula": "Eu2MnH6", "space_group": "Fm-3m", "property": "electric field gradients and quadrupole couplings", "method": {"name": "r²SCAN", "program": "dft", "known_error": "In our tests on 74 crystals, none a known magnet or with a U, 83 quadrupole couplings lay typically 10% from the measured ones, but small ones can be far off, and in four salts with nearly degenerate d orbitals Fe's Mössbauer splittings were mostly 1.6 to 3 times too large."}, "notes": ["The gradients are for atoms at rest. Vzz is the tensor's principal value of largest size. A coupling is the size of eQVzz/h, for the isotope's tabulated quadrupole moment Q (Stone, IAEA, INDC(NDS)-0833, 2021).", "Spin–orbit coupling is left out, which can move the gradients at and beside Eu. In our tests it moved some heavy elements' by next to nothing, and Bi's in Bi₂Se₃ by over half.", "We haven't compared a gradient at Eu with measurement, so the known error doesn't cover it.", "The gradients are those of the magnetic state, whose order, uneven filling of the orbitals or slight distortion can give a site a gradient or an asymmetry that the structure's symmetry forbids. Where it makes a site's atoms differ, the largest is given. An NQR line leaves out the hyperfine field of that order, which would split it.", "Our tests had no ²H.", "The remaining notes are on the crystal's structure and ground state.", "r²SCAN can make the volume of a compound of divalent Eu 5% too small.", "r²SCAN puts europium's filled 4f states too high, so the real gap may be much wider than r²SCAN's.", "r²SCAN can choose the wrong magnetic order, or give one to a crystal that really has none."], "caution": "The crystal's structure or ground state is in some doubt; see the notes after the results.", "structure": {"cell": {"a": 7.296}, "sites": [["Eu", "8c", 0.25, 0.25, 0.25], ["Mn", "4a", 0, 0, 0], ["H", "24e", 0.2288, 0, 0]], "relaxed_in": "r²SCAN", "starting_structure": "a calculated one, made by putting other elements into a structure from the Materials Project or the Crystallography Open Database and relaxing it with the learned potential PET-OMat"}, "values": {"sites": {"Eu": {"Vzz_1e21_V_per_m2": 4.12, "asymmetry": 0.0, "isotope": "151Eu", "quadrupole_coupling_size_MHz": 90.0, "highest_NQR_line_MHz": 27.0}, "Mn": {"Vzz_1e21_V_per_m2": 5.7, "asymmetry": 0.0, "isotope": "55Mn", "quadrupole_coupling_size_MHz": 45.4, "highest_NQR_line_MHz": 13.6}, "H": {"Vzz_1e21_V_per_m2": 0.65, "asymmetry": 0.1, "Vzz_axis": "along ⟨100⟩ (towards a neighbouring Mn)", "isotope": "2H", "quadrupole_coupling_size_MHz": 0.045, "highest_NQR_line_MHz": 0.035}}}, "ground_state": {"method": "r²SCAN", "program": "dft", "energy_above_hull_meV_per_atom": 0, "magnetic_order": "antiferromagnetic"}, "notes_on_the_results": {"notes": ["Among the atoms of H, Vzz lies along 3 different directions.", "The remaining notes are on the crystal's structure and ground state.", "In its magnetic order, a distortion strains the crystal by up to 0.3% and shifts atoms by up to 0.02 Å, which is averaged out in the structure that is given."]}, "run_times": {"this_property": ["r²SCAN single point with electric field gradients (18 atoms, 512 k-points, spin-polarised): 15 s on 16 vCPUs (Intel Xeon)."]}}